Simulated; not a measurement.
{"formula": "Cu2Au3", "space_group": "C2/m", "property": "relaxed structure and formation energy", "method": {"name": "r²SCAN", "program": "our DFT code", "known_error": "On alloys and other crystals with few anions or none in our tests, it missed measured formation enthalpies by 0.05 eV per atom and volumes by 1.5% on average. Its competing phases and elements may have used any of our builds. Put on one zero, their energies agreed within 0.13 meV per atom in nine of ten, but about one magnetic run in fifty ended in another state."}, "notes": ["A learned potential took the relaxation's first steps, and DFT finished it. No distortion of lower symmetry was looked for, except any that an order of spins or orbitals brings, so the crystal may be unstable against one.", "The values with spin–orbit coupling rest on a further run, with no atom moved. All the others leave it out. In our tests on six compounds, our DFT code and VASP differed by 0.01 eV per atom on average in the coupling's effect on the formation energy.", "The hull is built from a list of measured and predicted phases of these elements, in the same method. Most of those were relaxed by a learned potential and then loosely by DFT, which in a few left the potential's cell as it was.", "In our tests the cohesive energies of 22 transition metals missed by 0.4 eV per atom on average, and a compound carries its elements' errors in proportion.", "The states at the Fermi level are averaged over about 0.1 eV.", "A label such as Au1 counts that element's sites, in the structure's order.", "The formation energy is relative to fcc Cu and fcc Au."], "structure": {"cell": {"a": 8.506, "b": 4, "c": 5.944, "beta": 131.05}, "sites": [["Cu", "4i", 0.4082, 0, 0.2113], ["Au", "2a", 0, 0, 0], ["Au", "4i", 0.2044, 0, 0.6239]], "relaxed_in": "r²SCAN", "before_relaxation": {"source": "a calculated one from the Alexandria database", "space_group": "C2/m", "cell": {"a": 8.777, "b": 4.007, "c": 6.076, "beta": 132.19}, "sites": [["Cu", "4i", 0.4062, 0, 0.2088], ["Au", "2a", 0, 0, 0], ["Au", "4i", 0.2017, 0, 0.6191]]}}, "values": {"formation_energy_eV_per_atom": -0.027, "energy_above_hull_meV_per_atom": 23, "cohesive_energy_eV_per_atom": 3.64, "band_gap_eV": 0.0, "states_at_fermi_level_per_eV_per_atom": 0.28, "unenhanced_sommerfeld_coefficient_mJ_per_K2_per_mol_of_atoms": 0.65, "density_g_per_cm3": 15.63, "volume_Å3_per_atom": 15.25, "magnetic_order": "none", "formation_energy_with_spin_orbit_eV_per_atom": -0.037, "band_gap_with_spin_orbit_eV": 0.0, "states_at_fermi_level_with_spin_orbit_per_eV_per_atom": 0.29, "dimensions_of_bonding": 3, "is_polar": false, "nearest_neighbours_Å": {"Cu–Au": 2.67}, "neighbours": {"Cu": "9 Au at 2.67 to 2.87 Å and 3 Cu (1 at 2.68 and 2 at 2.94 Å) [cuboctahedron]", "Au1": "6 Cu (4 at 2.73 and 2 at 2.81 Å) and 6 Au (4 at 2.82 and 2 at 2.88 Å) [cuboctahedron]", "Au2": "6 Cu at 2.67 to 2.87 Å and 6 Au (1 at 2.74, 2 at 2.82 and 3 at 2.88 Å) [cuboctahedron]"}, "lowest_mixture_of_other_formulas": [{"formula": "CuAu2", "space_group": "I4/mmm", "share_of_atoms": 0.6, "formation_energy_eV_per_atom": -0.046, "structure_is_from": "Alexandria"}, {"formula": "CuAu", "space_group": "P4/mmm", "share_of_atoms": 0.4, "formation_energy_eV_per_atom": -0.055, "structure_is_from": "the Materials Project"}], "energy_above_that_mixture_meV_per_atom": 23}, "notes_on_the_results": {"notes": ["Another structure of this formula, one from Alexandria in space group I4/mmm, lies 23 meV per atom below the crystal. That structure has a formation energy of −0.050 eV per atom and 15.2 Å³ per atom, and is listed with 5 atoms in its primitive cell. On its own mesh of k-points, that structure's gap is zero in r²SCAN.", "No lower state came from starting with parallel spins."]}, "run_times": {"relaxation_and_ground_state": ["The learned potential PET-MAD, first guess at the structure, which DFT may not use (5 atoms): 12 s on 4 vCPUs (AMD EPYC).", "Our DFT code, r²SCAN single point, 5 runs (5 atoms): from 11 s (135 k-points, spin-polarised) to 31 s (1,152 k-points) on 4 vCPUs (Intel Xeon), summing to 96 s.", "Our DFT code, r²SCAN relaxation, 2 runs (5 atoms, 6 steps): 11 s (480 k-points) and 21 s (1,152 k-points) on 16 vCPUs (Intel Xeon).", "Our DFT code, r²SCAN single point with band energies (5 atoms, 600 k-points, bands at 719 k-points): 14 s on 16 vCPUs (Intel Xeon).", "Our DFT code, r²SCAN single point with density of states (5 atoms, 288 k-points, 2,304-point k-mesh for the density of states): 12 s on 16 vCPUs (Intel Xeon).", "Our DFT code, r²SCAN+SOC single point with density of states (5 atoms, 288 k-points, 2,304-point k-mesh for the density of states): 48 s on 16 vCPUs (Intel Xeon).", "Together these used 35 vCPU-minutes."]}}